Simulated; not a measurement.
{"formula": "CaAlF5", "space_group": "P2_12_12_1", "property": "band gap", "method": {"name": "HSE06, without phonons or spin–orbit coupling, but for the values that name the coupling", "program": "dft"}, "structure": {"cell": {"a": 4.683, "b": 5.292, "c": 13.281}, "sites": [["Ca", "4a", 0.2477, 0.1441, 0.1627], ["Al", "4a", 0.1827, 0.8331, 0.9073], ["F", "4a", 0.0009, 0.1097, 0.9394], ["F", "4a", 0.0432, 0.2734, 0.7017], ["F", "4a", 0.0727, -0.0046, 0.3277], ["F", "4a", 0.0956, 0.1417, 0.5209], ["F", "4a", 0.1535, 0.4559, 0.376]], "relaxed_in": "r²SCAN", "starting_structure": "a guess, made by putting other elements into another crystal's structure, and relaxing or resizing it with learned potentials"}, "values": {"band_gap_eV": 9.85, "gap_type": "direct", "valence_top_at": "Γ", "conduction_bottom_at": "Γ", "least_direct_gap_eV": 9.85, "band_gap_with_spin_orbit_eV": 9.85}, "ground_state": {"method": "r²SCAN", "program": "dft", "energy_above_hull_meV_per_atom": 28, "band_gap_eV": 8.46, "magnetic_order": "none"}, "notes_on_the_results": {"notes": ["Spin–orbit coupling doesn't change the gap in r²SCAN on this structure, and so is taken not to change HSE06's.", "The remaining notes are on the crystal's structure and ground state.", "Another structure of this formula, a measured one (COD 1000300) in space group C2/c, lies 23 meV per atom below the crystal."], "on_the_method": {"known_error": "In our tests on 19 halides to which it gave over 6 eV, HSE06 was 2 eV narrower than the measured gap on average."}}, "run_times": {"this_property": ["HSE06 single point with band energies (28 atoms, 18 k-points, bands at 7 k-points): 21 s on 16 vCPUs (Intel Xeon).", "r²SCAN+SOC single point with band energies (28 atoms, 32 k-points, with a search for the band edges over many further k-points): 2.3 min on 16 vCPUs (Intel Xeon).", "Together these used 42 vCPU-minutes.", "Of these, the runs added for a study of the band edges with spin–orbit coupling (methods run: r²SCAN+SOC) used 37 vCPU-minutes.", "A calculation may also rest on runs that weren't added for it."]}}